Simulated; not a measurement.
{"formula": "C13H4O2S5", "space_group": "P-1", "property": "Bader charges", "method": {"name": "r²SCAN+rVV10, with Bader's analysis of the density", "program": "our DFT code", "known_error": "In our tests on over 100 crystals, our DFT code's and VASP's mean charges of an element differed by 0.01 e in the median, and by about 0.3 e at most, in perchlorates, where our DFT code's match a calculation with all the electrons."}, "notes": ["Sites are numbered by element in the order of the structure's list, and are given only where an element's atoms differ by 0.05 e or more.", "A Bader charge is not an oxidation state: in a salt it's usually smaller, and in an alloy it also counts how the atoms share the space.", "Our own script averages the atoms' charges, and gives any maximum of the density on a bond between two like atoms of a non-metal or metalloid to those atoms."], "caution": "The crystal's structure or ground state is in some doubt; see the notes after the results.", "structure": {"cell": {"a": 7.631, "b": 7.574, "c": 12.131, "alpha": 79.18, "beta": 89.59, "gamma": 65.24}, "sites": [["C", "2i", 0.0423, 0.1374, 0.1267], ["C", "2i", 0.0592, 0.184, 0.0117], ["C", "2i", 0.0678, 0.5907, 0.1769], ["C", "2i", 0.0867, 0.6472, 0.0556], ["C", "2i", 0.1119, 0.2833, 0.777], ["C", "2i", 0.1187, 0.7415, 0.8256], ["C", "2i", 0.2319, 0.054, 0.9628], ["C", "2i", 0.2427, 0.1446, 0.5924], ["C", "2i", 0.2499, 0.1171, 0.8414], ["C", "2i", 0.2487, 0.5278, 0.0072], ["C", "2i", 0.2646, 0.5749, 0.8923], ["C", "2i", 0.2989, 0.8647, 0.4809], ["C", "2i", 0.3777, 0.977, 0.6569], ["H", "2i", 0.1556, 0.0069, 0.1783], ["H", "2i", 0.1299, 0.7775, 0.7358], ["H", "2i", 0.3605, 0.3975, 0.0597], ["H", "2i", 0.3905, 0.4803, 0.855], ["O", "2i", 0.1904, 0.4426, 0.2377], ["O", "2i", 0.3585, 0.9029, 0.0188], ["S", "2i", 0.1358, 0.3722, 0.6354], ["S", "2i", 0.1571, 0.1175, 0.4672], ["S", "2i", 0.2914, 0.7389, 0.3858], ["S", "2i", 0.4446, 0.7589, 0.6065], ["S", "2i", 0.4658, 0.9628, 0.7925]], "relaxed_in": "r²SCAN+rVV10", "starting_structure": "a measured one from the Crystallography Open Database"}, "values": {"mean_charges_e": {"C": 0.02, "H": 0.09, "O": -1.15, "S": 0.32}, "charges_of_unlike_sites_e": {"C1": -0.03, "C2": -0.04, "C3": 1.04, "C4": -0.03, "C5": -0.15, "C6": -0.03, "C7": 1.04, "C8": -0.29, "C9": -0.16, "C10": -0.01, "C11": -0.03, "C12": -0.69, "C13": -0.3, "H1": 0.11, "H2": 0.06, "H3": 0.11, "H4": 0.09, "S1": 0.29, "S2": 0.37, "S3": 0.2, "S4": 0.4, "S5": 0.34}, "mean_basin_volumes_Å3": {"C": 9.7, "H": 6.3, "O": 17.1, "S": 24.9}}, "ground_state": {"method": "r²SCAN+rVV10", "program": "our DFT code", "energy_above_hull_meV_per_atom": 307, "magnetic_order": "none"}, "notes_on_the_results": {"notes": ["The remaining notes are on the crystal's structure and ground state.", "Its volume ends 6% smaller than in the measured structure from which it began. The calculation leaves out thermal and zero-point expansion.", "In our tests on crystals of molecules, so narrow a gap in r²SCAN+rVV10 was typically 25 to 40% narrower than HSE06's, which may itself be too narrow."]}, "run_times": {"this_property": ["Our DFT code, r²SCAN+rVV10 single point with Bader charges (48 atoms, 75 k-points): 61 s on 16 vCPUs (AMD EPYC)."]}}